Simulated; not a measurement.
{"material": "amorphous SiO₂/largely crystalline HfO₂ with an oxide layer of 75% Ba and 25% Ti", "family": "dipole layers between amorphous silica and largely crystalline hafnia", "design": {"dopant": "Ba", "codopant": "Ti", "share": 25}, "added_cations_1e14_per_cm2": {"Ba": 5.44, "Ti": 1.81}, "method": "Learned potentials made this structure. NEP89 quenched the two films, and PET-MAD relaxed them, and then, with every mass set to 25 u, melted the middle of the stack at 5000 K, held it at 3200 K for 4.5 ps, cooled it to 1400 K in 9 ps and then to 100 K, and relaxed it. r²SCAN at 500 eV (PAW, Γ point, dipole correction) then relaxed it for up to 12 steps, towards 0.12 eV/Å. Atoms tagged 0 stayed where the potentials put them, and those tagged 2 moved as one body. The undoped stacks' and crystalline oxides' values were calculated beforehand in the DFT code, with the same PAW files. A threshold shift is the vacuum step of a blank, which is the same stack with a layer of HfO₂, less this stack's.", "check_against_measurements": "This method missed its check: for six elements, differences between mean shifts were 0.32 V off, where 0.25 was allowed and predicting no change gives 0.44. That supports a large change's direction, and not its size. The other quantities are unchecked. No measured shift was compared for Ba. Measured with Ti alone, in other stacks: about +0.25 V for 1 nm of its oxide (Maeng et al., Applied Physics Letters 96, 082905, 2010).", "limits": "There is no silicon channel, gate metal or fixed charge, and the layer was put at the interface by hand. The potentials have no explicit long-range electrostatics. PET-MAD's energies favour large dipoles more than r²SCAN's do, so it probably exaggerates differences between layers. The slab's free faces can set its gap. The melt's height is fixed by an assumed volume for each oxide, which the added thickness mostly repeats.", "note": "This is one small glass. Its step scatters from glass to glass by 0.6 to 1.2 V, depending on the layer, so only the mean of many is a prediction. A state's shares are as the DFT code divides it among the atoms, and another division would give other shares.", "zero_of_the_shifts": "The blank only adds HfO₂ to HfO₂, which should shift nothing, yet its vacuum step lies 0.26 ± 0.05 V from that of the stack with no layer, for an unknown cause. So the zero of these shifts is unsure by about that much, and those from the blank were mostly more negative than the measured ones.", "threshold_shift_of_all_cells_V": {"mean": -1.033, "standard_error": 0.081, "cells": 127, "mean_from_the_stack_with_no_layer": -0.768}, "r2SCAN": {"vacuum_step_hafnia_less_silica_eV": -0.673, "slab_gap_eV": 3.93, "highest_filled_state_shares": {"O": 0.94, "Si": 0.0, "Hf": 0.02, "Ti": 0.02, "Ba": 0.02}, "lowest_empty_state_shares": {"O": 0.25, "Si": 0.0, "Hf": 0.05, "Ti": 0.69, "Ba": 0.01}, "threshold_shift_V": -0.971, "largest_force_left_eV_per_angstrom": 0.117, "dopants": {"Ba": {"effective_coordination_number": 5.75, "oxygen_bond_angstrom": 2.745, "share_of_its_oxygens_on_Si": 0.5, "share_of_its_oxygens_on_Hf": 0.62}, "Ti": {"effective_coordination_number": 4.06, "oxygen_bond_angstrom": 1.846, "share_of_its_oxygens_on_Si": 0.25, "share_of_its_oxygens_on_Hf": 0.62}}, "Si_O_Si_bridges": 44, "oxygens_on_one_Si": 9, "O_O_bonds": 0}, "structure_from_the_learned_potentials": {"cell_angstrom": [10.5, 10.5, 30.0], "elements": "O O O O O O Si Si Si O O O Si O Si Si Si Si O O O O O Si O O O Si O O Si O O O Si O O O Si O O Si O O O O O Si Si O Si O O O O O Si O O Si O Si O Si Si Si O O Si O O O O Hf Hf O Hf Hf O O Hf O O O Hf O O O O O O O Hf O Hf O O O O O Hf Hf O O O Hf Hf Hf O Hf O Hf O O O Hf O Hf O O O O O Hf O O O O O Hf O O Hf O Hf O O O Hf O O Hf Hf O Ti O O Ba Ba O O O O O O Ti Ba Ba Ba O O Ba", "tags": "110011000000110100011000011101011011011011000001000010111000010101010111122221121222212121222121212221222112111121121212212111122212111111112212111111111111111111", "positions_angstrom": [[1.204, 1.075, 11.321], [3.286, 5.32, 10.716], [2.245, 6.961, 6.185], [9.739, 0.756, 5.398], [10.408, 3.334, 10.497], [7.588, 10.228, 9.938], [4.377, 3.445, 6.966], [8.325, 4.834, 6.746], [2.793, 5.748, 7.113], [3.972, 4.904, 6.334], [1.731, 2.239, 9.036], [9.006, 8.667, 5.726], [8.572, 6.838, 16.058], [4.524, 8.447, 13.248], [6.05, 4.673, 8.974], [7.156, 0.339, 11.402], [5.438, 9.182, 6.802], [8.047, 7.608, 6.523], [8.058, 1.578, 7.169], [3.504, 4.437, 13.366], [3.954, 7.843, 10.714], [2.16, 9.079, 7.935], [0.265, 2.458, 6.975], [9.608, 6.411, 8.757], [4.755, 3.789, 8.526], [6.895, 3.896, 10.124], [2.585, 6.667, 12.674], [0.929, 10.013, 11.52], [3.973, 8.956, 6.127], [7.753, 1.008, 14.868], [6.451, 1.424, 7.046], [7.51, 1.9, 11.739], [5.541, 5.519, 14.783], [10.213, 9.863, 7.605], [9.986, 4.677, 11.29], [2.301, 3.324, 11.559], [1.187, 9.284, 5.528], [5.592, 6.078, 9.645], [4.981, 4.214, 14.022], [9.506, 5.06, 7.859], [9.544, 5.942, 10.315], [2.512, 4.93, 12.121], [5.422, 9.258, 8.445], [1.712, 4.614, 7.585], [3.032, 2.526, 6.852], [6.487, 8.022, 6.396], [5.645, 2.652, 6.334], [4.01, 6.46, 9.878], [9.346, 2.083, 6.309], [3.34, 6.514, 8.426], [2.411, 8.58, 6.399], [6.914, 4.845, 7.593], [5.107, 2.889, 14.949], [8.411, 7.38, 8.132], [0.611, 9.393, 10.071], [10.165, 9.745, 12.46], [1.334, 2.51, 10.599], [0.404, 7.352, 8.528], [8.251, 6.157, 5.809], [1.647, 2.975, 7.607], [6.047, 0.08, 6.243], [3.36, 8.034, 12.244], [5.942, 1.275, 8.579], [7.224, 3.516, 11.665], [10.173, 9.781, 5.984], [6.019, 10.403, 9.407], [8.738, 3.546, 5.825], [5.513, 0.22, 10.958], [0.667, 8.96, 8.549], [6.062, 3.98, 12.691], [2.228, 9.256, 12.196], [3.073, 1.252, 20.001], [0.122, 1.056, 14.544], [1.894, 4.435, 23.07], [8.891, 4.429, 23.076], [0.142, 0.294, 22.778], [0.148, 7.019, 24.171], [6.97, 8.36, 20.27], [5.372, 9.422, 20.98], [7.145, 5.544, 22.791], [1.168, 7.846, 17.473], [7.145, 0.295, 22.785], [5.397, 5.875, 24.602], [0.127, 3.015, 22.587], [3.644, 1.766, 24.171], [10.084, 7.317, 16.442], [1.892, 0.626, 24.588], [5.602, 10.064, 16.102], [5.391, 3.063, 24.555], [0.193, 9.188, 18.831], [1.902, 8.319, 24.534], [3.661, 8.268, 22.582], [0.139, 1.767, 24.17], [2.962, 8.832, 18.555], [3.652, 7.021, 24.17], [0.292, 1.218, 19.504], [8.898, 8.316, 24.548], [3.467, 3.917, 18.736], [1.898, 5.879, 24.594], [1.886, 3.065, 24.537], [5.398, 9.68, 23.066], [10.408, 8.109, 20.509], [8.894, 0.621, 24.596], [3.647, 0.295, 22.776], [5.402, 8.317, 24.546], [8.905, 0.318, 18.998], [1.885, 0.064, 19.123], [5.397, 4.43, 23.078], [7.516, 1.176, 17.725], [7.009, 3.066, 20.414], [1.822, 3.895, 20.88], [3.739, 8.156, 20.371], [5.389, 0.62, 24.594], [7.484, 4.029, 18.782], [5.422, 4.265, 21.032], [7.142, 1.767, 24.178], [5.513, 1.985, 19.827], [8.893, 9.68, 23.069], [7.359, 7.926, 16.126], [8.9, 5.873, 24.6], [3.652, 3.016, 22.589], [7.457, 9.978, 12.69], [3.649, 5.543, 22.786], [7.543, 10.05, 16.381], [5.43, 7.351, 19.492], [2.68, 6.51, 20.331], [2.006, 0.841, 17.205], [8.885, 3.064, 24.554], [7.14, 3.014, 22.593], [1.896, 9.684, 23.062], [8.596, 1.777, 20.39], [0.144, 5.541, 22.785], [3.861, 3.02, 20.466], [2.342, 6.268, 17.371], [10.45, 2.898, 20.504], [8.95, 4.292, 20.948], [1.495, 9.04, 15.861], [7.58, 9.266, 18.598], [1.965, 5.182, 19.062], [1.821, 9.271, 20.906], [0.142, 8.266, 22.585], [7.15, 7.02, 24.177], [8.95, 5.379, 19.092], [7.151, 8.265, 22.588], [9.082, 0.158, 13.855], [9.712, 0.196, 17.074], [0.294, 6.635, 19.111], [4.671, 1.62, 17.428], [0.375, 7.479, 13.851], [8.593, 4.326, 12.097], [8.661, 6.173, 14.595], [0.738, 5.16, 12.223], [8.936, 9.512, 20.858], [8.563, 6.988, 20.284], [8.272, 5.753, 17.228], [0.703, 0.215, 16.056], [7.721, 3.387, 16.053], [4.918, 7.278, 16.804], [4.911, 0.47, 13.786], [0.088, 4.102, 18.86], [9.084, 9.31, 14.915], [6.783, 7.111, 13.11]]}, "structure_after_r2SCAN": {"cell_angstrom": [10.5, 10.5, 30.0], "elements": "O O O O O O Si Si Si O O O Si O Si Si Si Si O O O O O Si O O O Si O O Si O O O Si O O O Si O O Si O O O O O Si Si O Si O O O O O Si O O Si O Si O Si Si Si O O Si O O O O Hf Hf O Hf Hf O O Hf O O O Hf O O O O O O O Hf O Hf O O O O O Hf Hf O O O Hf Hf Hf O Hf O Hf O O O Hf O Hf O O O O O Hf O O O O O Hf O O Hf O Hf O O O Hf O O Hf Hf O Ti O O Ba Ba O O O O O O Ti Ba Ba Ba O O Ba", "tags": "110011000000110100011000011101011011011011000001000010111000010101010111122221121222212121222121212221222112111121121212212111122212111111112212111111111111111111", "positions_angstrom": [[1.101, 1.087, 11.315], [3.221, 5.335, 10.718], [2.245, 6.961, 6.185], [9.739, 0.756, 5.398], [10.352, 3.341, 10.445], [7.558, 10.248, 9.948], [4.377, 3.445, 6.966], [8.325, 4.834, 6.746], [2.793, 5.748, 7.113], [3.972, 4.904, 6.334], [1.731, 2.239, 9.036], [9.006, 8.667, 5.726], [8.265, 6.85, 16.003], [4.35, 8.472, 13.311], [6.05, 4.673, 8.974], [7.076, 0.332, 11.404], [5.438, 9.182, 6.802], [8.047, 7.608, 6.523], [8.058, 1.578, 7.169], [3.388, 4.454, 13.352], [3.916, 7.837, 10.754], [2.16, 9.079, 7.935], [0.265, 2.458, 6.975], [9.608, 6.411, 8.757], [4.755, 3.789, 8.526], [6.874, 3.884, 10.125], [2.45, 6.683, 12.658], [0.809, 10.027, 11.519], [3.973, 8.956, 6.127], [7.48, 0.977, 14.81], [6.451, 1.424, 7.046], [7.411, 1.891, 11.774], [5.385, 5.567, 14.745], [10.213, 9.863, 7.605], [9.922, 4.658, 11.279], [2.239, 3.332, 11.524], [1.187, 9.284, 5.528], [5.564, 6.065, 9.665], [4.863, 4.246, 14.004], [9.506, 5.06, 7.859], [9.506, 5.936, 10.308], [2.411, 4.941, 12.105], [5.422, 9.258, 8.445], [1.712, 4.614, 7.585], [3.032, 2.526, 6.852], [6.487, 8.022, 6.396], [5.645, 2.652, 6.334], [3.981, 6.462, 9.894], [9.346, 2.083, 6.309], [3.34, 6.514, 8.426], [2.411, 8.58, 6.399], [6.914, 4.845, 7.593], [4.968, 2.928, 14.937], [8.411, 7.38, 8.132], [0.553, 9.4, 10.06], [10.036, 9.773, 12.451], [1.27, 2.509, 10.58], [0.404, 7.352, 8.528], [8.251, 6.157, 5.809], [1.647, 2.975, 7.607], [6.047, 0.08, 6.243], [3.234, 8.048, 12.255], [5.942, 1.275, 8.579], [7.154, 3.514, 11.679], [10.173, 9.781, 5.984], [5.997, 10.407, 9.401], [8.738, 3.546, 5.825], [5.447, 0.217, 10.926], [0.667, 8.96, 8.549], [5.976, 3.992, 12.681], [2.106, 9.262, 12.18], [2.68, 1.164, 20.068], [-0.119, 1.104, 14.564], [1.39, 4.408, 23.056], [8.387, 4.402, 23.062], [-0.362, 0.267, 22.765], [-0.357, 6.992, 24.158], [6.501, 8.402, 20.207], [4.894, 9.406, 20.964], [6.641, 5.517, 22.778], [0.796, 7.852, 17.525], [6.641, 0.268, 22.772], [4.892, 5.848, 24.589], [-0.378, 2.988, 22.574], [3.139, 1.739, 24.158], [9.736, 7.368, 16.455], [1.388, 0.599, 24.575], [5.289, 10.08, 16.038], [4.887, 3.036, 24.542], [-0.269, 9.202, 18.833], [1.398, 8.292, 24.521], [3.157, 8.241, 22.569], [-0.366, 1.74, 24.157], [2.51, 8.844, 18.55], [3.148, 6.994, 24.157], [-0.14, 1.228, 19.556], [8.394, 8.289, 24.535], [2.944, 3.774, 18.679], [1.394, 5.852, 24.581], [1.382, 3.038, 24.524], [4.893, 9.653, 23.053], [9.909, 8.138, 20.494], [8.39, 0.594, 24.582], [3.143, 0.268, 22.763], [4.898, 8.29, 24.532], [8.481, 0.348, 18.996], [1.441, 0.07, 19.161], [4.893, 4.403, 23.065], [7.136, 1.208, 17.672], [6.531, 3.122, 20.384], [1.341, 3.897, 20.862], [3.296, 8.13, 20.342], [4.885, 0.593, 24.58], [6.997, 4.108, 18.754], [4.912, 4.254, 21.012], [6.637, 1.74, 24.164], [5.067, 2.016, 19.763], [8.389, 9.653, 23.055], [7.061, 7.952, 16.029], [8.396, 5.846, 24.586], [3.147, 2.989, 22.576], [7.322, 9.927, 12.668], [3.145, 5.516, 22.773], [7.228, 10.063, 16.347], [4.998, 7.414, 19.38], [2.396, 6.412, 20.231], [1.599, 0.876, 17.259], [8.381, 3.037, 24.54], [6.635, 2.986, 22.579], [1.391, 9.657, 23.049], [8.12, 1.826, 20.334], [-0.36, 5.514, 22.772], [3.382, 2.978, 20.456], [1.906, 6.238, 17.333], [9.969, 2.928, 20.49], [8.468, 4.326, 20.923], [1.188, 9.048, 15.918], [7.153, 9.305, 18.536], [1.536, 5.135, 19.008], [1.339, 9.217, 20.894], [-0.363, 8.239, 22.572], [6.646, 6.993, 24.164], [8.504, 5.405, 19.058], [6.647, 8.238, 22.574], [8.889, 0.167, 13.851], [9.335, 0.237, 17.069], [-0.095, 6.637, 19.178], [4.268, 1.643, 17.388], [0.196, 7.481, 13.904], [8.541, 4.29, 12.09], [8.448, 6.227, 14.529], [0.658, 5.13, 12.227], [8.432, 9.54, 20.841], [8.076, 7.025, 20.204], [7.95, 5.744, 17.145], [0.355, 0.214, 16.086], [7.486, 3.347, 16.074], [4.525, 7.435, 16.63], [4.799, 0.532, 13.723], [-0.388, 4.1, 18.823], [8.913, 9.332, 14.913], [6.597, 7.125, 13.062]]}, "run_times": ["melt and quench of 2 cells with the learned potential PET-MAD, 64 runs (162 atoms): 2,388 to 5,431 s each on 4 vCPUs (AMD EPYC, Intel Xeon).", "r²SCAN relaxation, 127 runs (162 atoms): 102 to 823 s each on 16 vCPUs (AMD EPYC, Intel Xeon).", "HSE06 single point, 4 runs (162 atoms): 502 to 1,070 s each on 16 vCPUs (AMD EPYC, Intel Xeon)."]}